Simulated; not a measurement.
{"stack_from_the_bottom_up": "Mo(001) | Cu-terminated CuAl2(001)", "subject": "The electrical resistance and the adhesion of a clean, sharp join of two conductors, as at the floor of a via in a chip's wiring.", "series": ["Sharp joins of CuAl2 and Mo (what changes is their faces or their orientation, and with those the strains of the match)", "Sharp joins with Mo(001) (what changes is the other conductor, and with it the match of the lattices)", "Sharp joins with Cu-terminated CuAl2(001) (what changes is the other conductor, and with it the match of the lattices)"], "method": {"structure": "Plane-wave PAW r²SCAN in our DFT code, at 0 K, with a smooth cutoff centred on 450 eV and no spin–orbit coupling. The slab has 53 atoms and 38 Å², with vacuum beyond it and a dipole correction. Its crystals share one plane lattice, at which each bulk was relaxed along the normal. Each lead's outer planes keep that bulk's spacing, and the upper ones move as one block. The rest was relaxed with 24 k-points in the plane and 0.2 eV of Gaussian smearing, without spin.", "search": "The learned potentials PET-MAD-XS and PET-MAD proposed forms, in 1,215 relaxations and short anneals. Those varied each crystal's translation and twin, and the number of each lead's atoms at its face (by whole formula units), which come from or go to its bulk. The first, independent searches ended 0.02 and 0.85 J/m² over PET-MAD's lowest, and others went on from their forms, so a lower one may well exist. r²SCAN relaxed 2 forms, and the lowest is given. The potentials' search kept only forms whose leads stayed within 0.8 Å of their sites beneath their outermost atoms. This one went beyond that as r²SCAN relaxed it, so forms of its sort weren't searched, and a lower one may exist. Nor do the quoted tests of the relaxed depth cover such a form. The faces, their terminations and orientation, and the repeat were chosen, and not searched. Each material's atoms were kept near their own face, so deeper mixing and reaction weren't tried.", "resistance": "Landauer transmission at zero bias between two semi-infinite perfect crystals, from plane-wave PAW DFT in our DFT code, in r²SCAN, PBEsol and LAK (the meta-GGA of Lebeda, Aschebrock and Kümmel), all on one structure. The junction's potential comes from a slab of 105 atoms, with about 15 Å or more of each crystal, k-points that span 38 Å or more, a Gaussian smearing of 0.1 eV and no search for lower electronic states. Each crystal's potential comes from a bulk run of its own. The plane waves fade out smoothly around 450 eV in r²SCAN, 360 eV in PBEsol and 570 eV in LAK. The conductance per area, G, is averaged over the electrons' energies at 300 K, with the atoms at rest, and is summed over 130 inequivalent k-points in r²SCAN, on a fixed mesh of 16×16. With G₁ and G₂ the perfect crystals' ballistic conductances, the specific resistance is 1/G − (1/G₁ + 1/G₂)/2, a formula that takes the arriving electrons' directions to be randomised. 1 fΩ m² is 10⁻¹⁵ Ω m².", "adhesion": "The work of adhesion parts two materials. A bare lead is left with a perfect, pure face, for which any atoms come from or go to its bulk. The upper CuAl2 was also relaxed bare from its form in the stack, which ended 0.35 J/m² (7.1% of the work) under that face, and so takes its place. Each half keeps the stack's plane lattice, and was shaken and relaxed by r²SCAN, with no search for reconstructions. The energies are single points with 46 k-points and 0.15 eV of smearing, extrapolated to none, each with a search for lower electronic states, which tries other magnetic orders in r²SCAN only. PBEsol and RPBE use r²SCAN's structures, scaled evenly to their own mean volume of the two leads."}, "checks_and_errors": {"resistance": "This method missed its lab check. On sharp joins of 27 pairs of elemental metals, the main method differed from the resistances measured in cold, mostly sputtered multilayers by a factor of 1.8 on average, with 16 too high, and several off by over threefold. A magnet counted by a quarter of the sum of its two spins' resistances. Without the 4 pairs that mix most in those samples the mean factor was 1.6. Where two pairs' measurements differ by over 75%, it ordered them rightly 83% of the time. Through a layer of h-BN it was many orders of magnitude under the one measurement, whose transferred sheet may not have been in clean contact. We found no usable measurement for a conducting liner, a residue or a compound's join. As a second code, SIESTA with TBtrans repeated 88 of our smaller junctions in PBEsol, on the same structures and by the same formula. Of those, 53 had a liner or residue, and 81 were drawn at random. It gave no result on 2 more. It hadn't finished 2 more. Our DFT code's whole resistance differed from SIESTA's by a median 1.9%, and by at most 17%.", "adhesion": "Works of adhesion missed our lab check, on 12 similar pairs, nearly all with Cu. Clean cells at 0 K differed from the measurements, most of which were made hot, by 99% of their size on average (10 too high).", "our_tests_of_these_stacks": "In 12 stacks, longer leads with refined k-points moved the resistance by under 4%, but by 9% through graphene. In eight, denser k-points moved the work by under 1%. Relaxing 4 Å more of each lead moved the work by up to 3%, and the resistance by up to 4% in six joins and by 5, 9 and 21% through three crystalline films. In 12 joins drawn at random, a search of twice the effort from another seed found a form over 0.01 J/m² lower once, by 0.02 J/m². Another orientation can change both values far more. ", "limits": "A real join is often rough, mixed or contaminated. A small repeat has no widely spaced misfit dislocations, and fixes the crystals' orientation and strain."}, "layers_in_r²SCAN": {"lower Mo": {"crystal": "bcc", "surface_cells": 4, "principal_strains_in_the_plane_percent": [-2.4, -2.4], "strain_along_the_normal_percent": 1.7}, "upper CuAl2": {"crystal": "θ phase", "surface_cells": 1, "principal_strains_in_the_plane_percent": [2.5, 2.5], "strain_along_the_normal_percent": -1.4, "least_angle_between_its_closest_rows_and_those_of_the_crystal_below_deg": 45}, "atoms_added_to_the_lower_and_the_upper_lead's_perfect_face": [-1, 0]}, "resistance": {"by_method": {"r²SCAN": {"specific_resistance_fOhm_m2": 3.91, "conductance_per_fOhm_m2": 0.2097, "perfect_crystal's_ballistic_conductance_per_fOhm_m2": {"lower Mo": 1.3, "upper CuAl2": 1.06}, "percent_of_channels_reflected": {"lower Mo": 83.8, "upper CuAl2": 80.2}, "percent_that_must_reflect_for_want_of_a_channel_at_the_same_wavevector_of_this_cell": {"lower Mo": 52.0, "upper CuAl2": 41.0}, "change_in_the_resistance_on_every_other_k_point_percent": -6.0}, "PBEsol": {"specific_resistance_fOhm_m2": 3.74, "conductance_per_fOhm_m2": 0.219, "perfect_crystal's_ballistic_conductance_per_fOhm_m2": {"lower Mo": 1.34, "upper CuAl2": 1.09}, "percent_of_channels_reflected": {"lower Mo": 83.6, "upper CuAl2": 80.0}, "percent_that_must_reflect_for_want_of_a_channel_at_the_same_wavevector_of_this_cell": {"lower Mo": 51.0, "upper CuAl2": 41.0}, "change_in_the_resistance_on_every_other_k_point_percent": -2.5}, "LAK": {"specific_resistance_fOhm_m2": 4.04, "conductance_per_fOhm_m2": 0.2031, "perfect_crystal's_ballistic_conductance_per_fOhm_m2": {"lower Mo": 1.25, "upper CuAl2": 1.04}, "percent_of_channels_reflected": {"lower Mo": 83.7, "upper CuAl2": 80.5}, "percent_that_must_reflect_for_want_of_a_channel_at_the_same_wavevector_of_this_cell": {"lower Mo": 52.0, "upper CuAl2": 43.0}, "program's_estimate_of_the_k_sum's_error_in_the_conductance_percent": 0.8}}, "range_across_methods_as_percent_of_their_mean": 7.9, "what_it_adds_to_a_via_of_10_by_10_nm_in_r²SCAN_ohm": 39.1, "specific_resistance_if_the_join_scattered_every_electron_at_random_from_r²SCAN's_leads_fOhm_m2": 0.857}, "adhesion": {"lower Mo | upper CuAl2": {"work_of_adhesion_J_m2": {"r²SCAN": 4.86, "PBEsol": 4.99, "RPBE": 4.11}, "work_functions_of_the_parted_faces_in_r²SCAN_eV": {"lower half": 4.12, "upper half": 4.21}}}, "with_copper_for_comparison": {"Cu(111) | Mo(001)": {"specific_resistance_fOhm_m2": {"r²SCAN": 0.816, "PBEsol": 0.803, "LAK": 0.829}, "work_of_adhesion_J_m2": {"r²SCAN": 3.32, "PBEsol": 3.56, "RPBE": 2.63}}}, "bonds_and_charges_in_r²SCAN": {"lower Mo | upper CuAl2": {"spacing_of_the_two_first_layers_A": 0.08, "their_ranges_of_heights_A": [0.01, 0.0], "pairs_of_the_two_materials": {"Mo-Al": {"shortest_A": 2.66, "within_3.19_A": {"per_nm2": 42.3, "mean_A": 2.81}}, "Mo-Cu": {"shortest_A": 2.65, "within_3.32_A": {"per_nm2": 31.7, "mean_A": 2.91}}}, "atoms_at_the_interface": {"lower Mo": {"Mo": {"atoms": 3, "mean_bader_charge_e": -0.6, "mean_hirshfeld_moment_muB": 0.03}}, "upper CuAl2": {"Cu": {"atoms": 1, "mean_bader_charge_e": -0.9, "mean_hirshfeld_moment_muB": 0.0}}}}, "the leads' deeper relaxed planes": {"lower Mo": {"Mo": {"atoms": 12, "mean_bader_charge_e": 0.03, "mean_hirshfeld_moment_muB": 0.0}}, "upper CuAl2": {"Cu": {"atoms": 5, "mean_bader_charge_e": -1.7, "mean_hirshfeld_moment_muB": 0.0}, "Al": {"atoms": 8, "mean_bader_charge_e": 1.14, "mean_hirshfeld_moment_muB": 0.0}}}, "net_bader_charge_e_per_nm2": {"lower Mo": -3.7, "upper CuAl2": 3.7}}, "notes": ["The first layers of the lower Mo and the upper CuAl2 interlock, with mean heights under 0.5 Å apart, so that interface has one mixed layer.", "The upper CuAl2 is partly rebuilt. In each repeat 3 Al sites, up to 1.2 Å beneath its perfect face, have no such atom within 0.8 Å. The nearest Al to the worst of them is 1.25 Å away, and 0.5 Å further out.", "r²SCAN found moments of up to 0.7 μB in the stack and 0.7 μB in the lower half, counting the slab's far faces. The other methods' single points lost them, so those moments may be an artefact of r²SCAN."], "structure": {"about": "The relaxed slab. Its first 12 atoms and its next 12 are perfect crystal, which the lower and the upper lead continue.", "cell_A": [[6.1515, 0.0, 0.0], [0.0, 6.1515, 0.0], [0.0, 0.0, 34.0]], "atoms_A": [["Mo", 4.614, 4.614, 9.704], ["Mo", 4.614, 1.538, 9.704], ["Mo", 1.538, 4.614, 9.704], ["Mo", 1.538, 1.538, 9.704], ["Mo", 3.076, 3.076, 8.102], ["Mo", 3.076, 0.0, 8.102], ["Mo", 0.0, 3.076, 8.102], ["Mo", 0.0, 0.0, 8.102], ["Mo", 1.538, 1.538, 6.5], ["Mo", 1.538, 4.614, 6.5], ["Mo", 4.614, 1.538, 6.5], ["Mo", 4.614, 4.614, 6.5], ["Al", 0.673, 3.733, 22.735], ["Al", 2.619, 5.678, 22.735], ["Al", 5.694, 0.658, 22.735], ["Al", 3.749, 2.603, 22.735], ["Cu", 1.646, 1.63, 23.918], ["Cu", 4.722, 4.706, 23.918], ["Al", 3.749, 0.658, 25.101], ["Al", 5.694, 2.603, 25.101], ["Al", 2.619, 3.733, 25.101], ["Al", 0.673, 5.678, 25.101], ["Cu", 4.722, 4.706, 26.284], ["Cu", 1.646, 1.63, 26.284], ["Mo", 4.611, 4.647, 16.022], ["Mo", 1.526, 4.6, 16.029], ["Mo", 1.572, 1.532, 16.022], ["Mo", 3.083, 3.076, 14.507], ["Mo", 3.08, 0.001, 14.499], ["Mo", -0.003, 3.068, 14.51], ["Mo", 0.002, 0.0, 14.506], ["Mo", 1.541, 1.533, 12.887], ["Mo", 1.536, 4.607, 12.893], ["Mo", 4.617, 1.538, 12.931], ["Mo", 4.613, 4.613, 12.886], ["Mo", -0.002, 0.001, 11.318], ["Mo", -0.001, 3.074, 11.318], ["Mo", 3.078, -0.001, 11.318], ["Mo", 3.079, 3.072, 11.318], ["Cu", 4.574, 1.49, 16.1], ["Cu", 1.332, 4.395, 18.707], ["Al", 6.004, 2.927, 17.519], ["Al", 3.063, 6.139, 17.67], ["Al", 0.002, 0.078, 17.612], ["Al", 3.162, 3.071, 17.605], ["Cu", 1.601, 1.668, 19.006], ["Cu", 4.736, 4.667, 19.007], ["Al", 3.75, 0.661, 20.374], ["Al", 5.745, 2.652, 20.38], ["Al", 2.701, 3.706, 20.515], ["Al", 0.628, 5.783, 20.499], ["Cu", 4.73, 4.725, 21.497], ["Cu", 1.667, 1.641, 21.498]]}, "run_times": ["r²SCAN relaxation of a bulk crystal, in our DFT code, 2 runs (1 to 6 atoms): 9 to 31 s each on 16 vCPUs (AMD EPYC).", "r²SCAN relaxation of the bulk crystals on their common plane lattice, in our DFT code (6 atoms): 76 s on 16 vCPUs (AMD EPYC).", "search for the stack's forms with the learned potentials PET-MAD-XS and PET-MAD, 6 runs (53 to 54 atoms): 247 to 674 s each on 16 vCPUs (AMD EPYC, Intel Xeon).", "r²SCAN relaxation of the stack, in our DFT code, 2 runs (53 atoms): 18 to 23 s each on one H200.", "r²SCAN single point of a strained bulk crystal, in our DFT code (1 atoms): 37 s on 16 vCPUs (AMD EPYC).", "r²SCAN single point, in our DFT code, 3 runs (26 to 53 atoms): 111 to 3,229 s each on 16 vCPUs (AMD EPYC, Intel Xeon).", "r²SCAN relaxation of one of the parted halves, in our DFT code, 3 runs (26 to 28 atoms): 28 to 108 s each on 16 vCPUs (AMD EPYC).", "PBEsol relaxation of a bulk crystal, in our DFT code, 2 runs (1 to 6 atoms): 12 to 34 s each on 16 vCPUs (AMD EPYC).", "PBEsol single point, in our DFT code, 3 runs (26 to 53 atoms): 72 to 450 s each on 16 vCPUs (AMD EPYC).", "RPBE relaxation of a bulk crystal, in our DFT code, 2 runs (1 to 6 atoms): 11 to 16 s each on 16 vCPUs (AMD EPYC).", "RPBE single point, in our DFT code, 3 runs (26 to 53 atoms): 112 to 165 s each on 16 vCPUs (AMD EPYC).", "PBEsol single point of a strained bulk crystal, in our DFT code (1 atoms): 23 s on 16 vCPUs (Intel Xeon).", "RPBE single point of a strained bulk crystal, in our DFT code (1 atoms): 22 s on 16 vCPUs (AMD EPYC).", "r²SCAN transmission in our DFT code (105 atoms): 52 s on one H100.", "PBEsol transmission in our DFT code (105 atoms): 43 s on one H100.", "LAK transmission in our DFT code, 2 runs (105 atoms): 53 to 201 s each on one H100."]}